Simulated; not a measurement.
{"formula": "Mg2GeSiN4", "space_group": "Pmn2_1", "property": "point defect", "of": {"defect": "Li on Mg's site"}, "method": {"name": "DD-RSH-CAM supercell at one k-point, with the atoms held where r²SCAN left them after a search in PBEsol, and corrected for its size", "program": "VASP 6.6.1, with our DFT code for the band gap and the permittivities, and pydefect 0.10.1 for the correction", "known_error": "Four deep acceptors' levels were 0.4 to 1.2 eV deeper than measured."}, "notes": ["Charges from +1 to −1 were calculated, in a supercell of 64 atoms whose images lie 9.8 Å apart. There, at one mean-value k-point, away from Γ, VASP relaxed nine defect structures with PBEsol, and then, with r²SCAN, the best at each charge that the defect held. A relaxation stops, often at its first step in the second functional, once it is predicted to gain under 4 meV more in the first or 8 meV in the second, and that gain is counted. One that runs out of steps may have up to 50 meV left. The size correction (after Kumagai and Oba) uses a static permittivity of 7.2 to 9.1 by axis.", "VASP then ran DD-RSH-CAM on four of the defect's structures and on the perfect cell, with the atoms held. Those are the states that were stable in r²SCAN or might become so, and the hybrid hasn't tested any other charge. The valence-band top is the perfect cell's highest level, moved by r²SCAN's step from its k-point to the true top, and the gap of 4.8 eV is DD-RSH-CAM's by our DFT code. DD-RSH-CAM's share of exact exchange falls from 100% at short range to 23% at long range, which is the inverse of the crystal's electronic permittivity, and is half way between at 0.3 Å.", "This Li has no valence electron left to give once the defect's charge is −1, so at +1 the further holes are on the host's atoms. Only the nearest neighbours are listed, so longer bonds may be left out.", "The remaining notes are on the crystal's structure and ground state.", "The gap in r²SCAN is typically 20 to 30% too narrow, by our tests."], "caution": "Some of these results are doubtful; see the notes after them.", "values": {"host_band_gap_eV": 4.82, "stable_charges": [1, 0, -1], "further_charges_may_be_stable": true, "transition_levels": [{"charges": "+1/0", "above_valence_band_eV": 0.54, "below_conduction_band_eV": 4.28}, {"charges": "0/-1", "above_valence_band_eV": 1.52, "below_conduction_band_eV": 3.3}]}, "structure": {"cell": {"a": 6.137, "b": 5.701, "c": 5.083}, "sites": [["Mg", "4b", 0.2497, 0.1688, 0], ["Ge", "2a", 0, 0.3494, 0.4904], ["Si", "2a", 0, 0.657, 0.99], ["N", "2a", 0, 0.377, 0.1261], ["N", "2a", 0, 0.6393, 0.6487], ["N", "4b", 0.2395, 0.8121, 0.0858]], "relaxed_in": "r²SCAN", "starting_structure": "a calculated one from the Alexandria database"}, "ground_state": {"method": "r²SCAN", "program": "our DFT code", "energy_above_hull_meV_per_atom": 55, "magnetic_order": "none"}, "notes_on_the_results": {"notes": ["As the Fermi level rises through the gap, the defect's charge goes from +1 to 0, then −1. (+1/0) lies 0.54 eV above the valence-band top and 4.28 eV below the conduction-band bottom. (0/−1) lies 1.52 eV above the valence-band top and 3.30 eV below the conduction-band bottom.", "Counting from the valence-band top, the study from r²SCAN's energies, in HSE06's gap of 4.0 eV, has (0/−1) at 1.13 eV. That puts (0/−1) 2.84 eV below HSE06's conduction-band bottom. That study's energy at a charge of 0 isn't plain r²SCAN's, whose self-interaction tends to spread a carrier. The trapped hole's energy is taken from its orbital, as calculated in the same structure without that carrier.", "At a charge of −1, it has 4 N at 2.00 to 2.12 Å, where Mg had 4 N at 2.03 to 2.11 Å. At a charge of 0, with one unpaired electron and 78% of the atoms' spin on two N, it has 4 N at 2.04 to 2.09 Å, where Mg had 4 N at 2.03 to 2.11 Å. At a charge of +1, it has 4 N at 1.97 to 2.00 Å, where Mg had 4 N at 2.03 to 2.11 Å, and lies 0.3 Å off the site, and 2 N atoms have moved 0.7 to 0.8 Å off their sites, and two N have formed a bond of 1.62 Å.", "With self-interaction taken out, the study in r²SCAN traps a hole 1.13 eV from the valence-band top, at a charge of 0. Methods can differ by half an eV or more on such a carrier, even on one structure.", "No starting structure put a second hole into the first one's distortion, so a state with two may lie lower than any here, which would deepen its level or add one.", "In the study in r²SCAN, the last hole at a charge of +1 is bound hardly more deeply, if at all, than one that traps itself in the perfect crystal, which gains perhaps 0.25 eV with its self-interaction avoided. So it may belong or pass to the host, and that charge may not be stable."]}, "run_times": {"this_property": ["Our DFT code, r²SCAN DFPT permittivity and Born charges with their ground state (16 atoms, 54 k-points, further k-points of its own for the field's response): 25 s on 16 vCPUs (AMD EPYC).", "Our DFT code, RPA@r²SCAN dielectric matrix at one q-point with its ground state (16 atoms, 2 k-points, 742 empty bands, 150 eV screening cutoff): 12 s on 16 vCPUs (Intel Xeon).", "Our DFT code, DD-RSH-CAM single point (16 atoms, 36 k-points): 23 s on 16 vCPUs (AMD EPYC).", "Our DFT code, r²SCAN single point (16 atoms, 54 k-points): 10 s on 4 vCPUs (Intel Xeon 6975P-C).", "Our DFT code, HSE06 single point (16 atoms, 36 k-points): 36 s on 16 vCPUs (Intel Xeon).", "Our DFT code, r²SCAN single point with band energies (16 atoms, 108 k-points, bands at 4 k-points): 10 s on 4 vCPUs (AMD EPYC 9R45).", "Our DFT code, r²SCAN DFPT Γ-point phonons, permittivity and Born charges with their ground state (16 atoms, 54 k-points, further k-points of its own for the field's response): 78 s on 4 vCPUs (AMD EPYC 9R45).", "pydefect, finite-size charge corrections, 15 runs: 2 to 3 s each on 4 vCPUs, summing to 37 s.", "Its runs, timed or not, include those on the perfect crystal, and the semilocal search for the defect's structures."]}}